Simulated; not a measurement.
{"property": "how strain changes a hop's barrier", "host": "fcc Au", "formula": "Au", "defect": "Mg on a site of Au paired with a vacancy of Au", "symbol": "Mg_Au–v_Au", "method": "Plane-wave PAW DFT, in a supercell of 108 sites with 4×4×4 k-points, Methfessel–Paxton smearing of 0.2 eV and the defect's own symmetry, at 0 K and without vibrations, dispersion or spin–orbit coupling. The starts are the lowest form and the highest saddle of the lowest path for long-range travel that a search with elastic bands had found in r²SCAN, without strain and with an older build. That path keeps the vacancy within 4.2 Å of the guest. PBEsol relaxed the atoms to 0.005 eV/Å without strain, and to 0.01 at each strain of the series. The saddle, to twice those forces, came from a minimum-mode search on 2×2×2 k-points that tested its curvature and order once but not its ends, and was mostly followed by relaxations across that mode and our own Newton steps along it. r²SCAN and RPBE each moved the atoms again, without strain. Each method has its own lattice and elastic constants, and its cutoff's middle is 390 eV in PBEsol, 450 eV in r²SCAN and 390 eV in RPBE. Each relaxed cell was searched for lower electronic states of that symmetry. A strained one starts from the unstrained structure and magnetic order, so another form may come lower under strain. Dipoles come from the stress less the perfect supercell's, averaged over the defect's own symmetry.", "known_error": "This kind missed its check against measurements. The main methods missed five measured migration volumes, all small and four of them in metals, by 93% of their mean size on average, and one in its sign. PBEsol came within 15% on average of ten activation volumes of diffusion in Cu, Ag, Au and Al, but those are mostly the vacancy's formation. Five interstitials' anisotropies at rest in bcc metals came within 4% on average, though four were measured only as one range. No compound or saddle's anisotropy was checked. The k-mesh suits the barrier and the migration volume, in which its error mostly cancels, but is coarse for each state's own relaxation volume and dipole. ", "definitions": "Strain and stress are positive in tension. The conventional cell's a lies along x and its b in the plane of x and y, and tensors are listed as xx, yy, zz, yz, xz and xy. The elastic dipole is minus the formation energy's slope in the strain, with the atoms' chemical potentials fixed. The relaxation volume is that energy's slope in the pressure, where 1 Å³ is 6.24 meV/GPa. It's the crystal's change of volume at a fixed number of sites. An atom's listed neighbours are only its nearest, and may leave out bonds that are over about a tenth longer. So these volumes and the series leave out the new site that a vacancy's atom may take elsewhere, which its formation volume and enthalpy would include. The barrier is the saddle's energy over the lowest form's, which needn't lie beside it, and leaves out the defect's formation. The migration dipole is the saddle's less the mean over the lowest form's orientations, and a positive migration volume means that pressure raises the barrier. Under biaxial strain the crystal is a film on the named plane with a free face, and under uniaxial stress a bar along the named direction with free sides, both by linear elasticity. Slopes are for the printed orientation under each equivalent plane or direction. The series takes at each sign the one that lowers the energy most, as if the defect could turn, and does so for the form and the saddle separately, so it gives the easiest copy of this hop, which needn't be enough for long-range travel. The barrier's slopes hold only while a strain splits the lowest form's orientations by less than kT.", "notes": ["Another saddle on the path lay within 0.15 eV of this one, and could become the highest under strain.", "Another form lay within 0.15 eV of the lowest, and could fall below it under strain."], "host_crystal": {"space_group": "Fm-3m", "a_b_c_Å": {"PBEsol": [4.083, 4.083, 4.083], "r²SCAN": [4.124, 4.124, 4.124], "RPBE": [4.198, 4.198, 4.198]}, "volume_per_atom_Å3": {"PBEsol": 17.01, "r²SCAN": 17.54, "RPBE": 18.5}, "bulk_modulus_GPa": {"PBEsol": 175, "r²SCAN": 154, "RPBE": 121}, "elastic_constants_in_PBEsol_GPa": {"C11": 193, "C12": 166, "C44": 34}}, "lowest_form": {"structure_in_PBEsol": {"point_group_within_0.04_Å": "4mm", "in_words": "One Mg has 12 Au at 2.85 to 2.87 Å, and lies on a site of Au, which in the perfect crystal has 12 neighbours at a mean 2.89 Å. A site of Au, which in the perfect crystal has 12 neighbours at a mean 2.89 Å, is empty, with 12 Au at 2.82 to 2.83 Å from its middle.", "nearest_atoms_Å": ["Mg 2.03 0.00 0.00", "Au -2.03 2.00 2.00", "Au -2.03 -2.00 2.00", "Au -2.03 2.00 -2.00", "Au -2.03 -2.00 -2.00", "Au -0.02 1.99 0.00", "Au -0.02 0.00 1.99", "Au -4.04 2.00 0.00", "Au -4.04 0.00 2.00", "Au -0.02 -1.99 0.00", "Au -0.02 0.00 -1.99", "Au -4.04 -2.00 0.00", "Au -4.04 0.00 -2.00", "Au 2.03 2.02 2.02", "Au 2.03 -2.02 2.02", "Au 2.03 2.02 -2.02", "Au 2.03 -2.02 -2.02", "Au 4.07 2.02 0.00", "Au 4.07 0.00 2.02", "Au 4.07 -2.02 0.00"]}, "Bader_charges_and_volumes_in_PBEsol": "Mg +1.62 e and 5.6 Å³", "elastic_dipole_eV": {"PBEsol": [-8.1, -8.1, -8.1, 0.0, 0.0, 0.0], "r²SCAN": [-8.4, -8.3, -8.3, 0.0, 0.0, 0.0], "RPBE": [-6.3, -6.2, -6.2, 0.0, 0.0, 0.0]}, "relaxation_volume_Å3": {"PBEsol": -7.4, "r²SCAN": -8.6, "RPBE": -8.2}}, "saddle": {"structure_in_PBEsol": {"point_group_within_0.04_Å": "m", "in_words": "One Mg has 12 Au at 2.80 to 3.06 Å, and lies 0.17 Å from a site of Au, which in the perfect crystal has 12 neighbours at a mean 2.89 Å. One Au lies between the sites, with 4 Au at 2.65 to 2.66 Å. A site of Au, which in the perfect crystal has 12 neighbours at a mean 2.89 Å, is empty, with 1 Mg at 2.72 Å, 6 Au at 2.73 to 2.85 Å and 4 Au at 3.02 Å from its middle. A site of Au, which in the perfect crystal has 12 neighbours at a mean 2.89 Å, is empty, with 7 Au at 2.73 to 2.85 Å and 4 Au at 3.02 to 3.04 Å from its middle.", "nearest_atoms_Å": ["Mg -0.69 -2.19 0.00", "Au 0.23 0.72 0.00", "Au -0.82 -0.34 2.19", "Au -0.82 -0.34 -2.19", "Au 1.28 1.79 2.20", "Au 1.28 1.79 -2.20", "Au 3.16 1.67 0.00", "Au -2.67 -0.22 0.00", "Au 1.18 3.68 0.00", "Au 3.21 -2.25 0.00", "Au -2.76 3.73 0.00", "Au 1.24 -2.28 2.03", "Au 1.24 -2.28 -2.03", "Au -2.78 1.74 2.02", "Au -0.78 3.75 2.03", "Au -2.78 1.74 -2.02", "Au -0.78 3.75 -2.03", "Au 3.24 -0.28 2.04", "Au 3.24 -0.28 -2.04", "Au 1.22 -4.32 0.00"]}, "Bader_charges_and_volumes_in_PBEsol": "Mg +1.62 e and 5.8 Å³; Au -0.09 e and 21.1 Å³", "elastic_dipole_eV": {"PBEsol": [-6.6, -6.2, -0.7, 0.0, 0.0, 0.4], "r²SCAN": [-6.8, -6.6, -2.0, 0.0, 0.0, 0.3], "RPBE": [-4.9, -4.7, -0.7, 0.0, 0.0, 0.2]}, "relaxation_volume_Å3": {"PBEsol": -4.1, "r²SCAN": -5.3, "RPBE": -4.5}}, "hop": {"largest_moves_between_its_ends": "Au by (1.9, -2.0, 0.0) Å", "barrier_eV": {"PBEsol": 0.63, "r²SCAN": 0.5, "RPBE": 0.46}, "migration_dipole_eV": {"PBEsol": [1.4, 1.9, 7.4, 0.0, 0.0, 0.4], "r²SCAN": [1.5, 1.7, 6.3, 0.0, 0.0, 0.3], "RPBE": [1.3, 1.5, 5.6, 0.0, 0.0, 0.2]}, "migration_volume_Å3": {"PBEsol": 3.3, "r²SCAN": 3.3, "RPBE": 3.7}, "slopes_of_the_barrier": {"meV_per_%_of_biaxial_strain": {"(1 1 1), (1 1 -1)": {"PBEsol": -17, "r²SCAN": -12, "RPBE": -14}, "(1 -1 -1), (1 -1 1)": {"PBEsol": -28, "r²SCAN": -22, "RPBE": -19}}, "meV_per_%_of_strain_under_uniaxial_stress": {"[1 0 0]": {"PBEsol": 29, "r²SCAN": 23, "RPBE": 20}, "[0 1 0]": {"PBEsol": 22, "r²SCAN": 19, "RPBE": 16}, "[0 0 1]": {"PBEsol": -59, "r²SCAN": -48, "RPBE": -43}}}, "classical_rates_with_an_assumed_prefactor_of_1e13_per_s": {"at_400_°C": {"log10_of_hops_per_s": {"PBEsol": 8.3, "r²SCAN": 9.3, "RPBE": 9.5}, "factor_at_1_GPa_of_pressure": {"PBEsol": 0.7, "r²SCAN": 0.7, "RPBE": 0.67}, "range_of_the_methods_in_decades": 1.3}}}, "agreement_of_the_methods": "Each of the defect's volumes and slopes has 3 methods. Of the 8 that aren't close to zero, they agree on every sign, and their range is a median 26% of the largest size.", "series_in_PBEsol": {"hydrostatic_pressure": {"volume_change_%": [-1.5, 0.0, 1.5], "pressure_GPa": [2.75, 0.0, -2.5], "lowest_form": {"mean_distance_from_Mg_to_its_12_nearest_Au_Å": [2.846, 2.862, 2.878], "mean_distance_from_an_empty_site_of_Au_to_its_neighbours_Å": [2.81, 2.827, 2.843]}, "saddle": {"mean_distance_from_Mg_to_its_12_nearest_Au_Å": [2.882, 2.899, 2.917], "mean_distance_from_an_empty_site_of_Au_to_its_neighbours_less_any_that_has_left_its_site_Å": [2.867, 2.884, 2.901]}, "barrier_eV": [0.687, 0.633, 0.58]}, "biaxial_strain_on_(1 1 1)_unless_another_is_named": {"strain_%": [-2.0, -1.0, 0.0, 1.0, 2.0], "stress_GPa": [-4.1, -1.83, 0.0, 1.45, 2.59], "volume_change_per_unit_strain": 0.62, "lowest_form": {"mean_distance_from_Mg_to_its_12_nearest_Au_Å": [2.848, 2.855, 2.862, 2.868, 2.874], "mean_distance_from_an_empty_site_of_Au_to_its_neighbours_Å": [2.811, 2.82, 2.827, 2.833, 2.839]}, "saddle": {"plane": ["(1 1 1)", "(1 1 1)", null, "(1 -1 -1)", "(1 -1 -1)"], "mean_distance_from_Mg_to_its_12_nearest_Au_Å": [2.883, 2.891, 2.899, 2.905, 2.91], "mean_distance_from_an_empty_site_of_Au_to_its_neighbours_less_any_that_has_left_its_site_Å": [2.872, 2.878, 2.884, 2.893, 2.901]}, "barrier_eV": [0.682, 0.654, 0.633, 0.605, 0.579]}, "uniaxial_stress_along_[1 0 0]_unless_another_is_named": {"strain_%": [-1.0, 0.0, 1.0], "stress_GPa": [-0.35, 0.0, 0.42], "volume_change_per_unit_strain": 0.07, "lowest_form": {"direction": ["[1 0 0]", null, "[0 1 0]"], "mean_distance_from_Mg_to_its_12_nearest_Au_Å": [2.86, 2.862, 2.862], "mean_distance_from_an_empty_site_of_Au_to_its_neighbours_Å": [2.826, 2.827, 2.827]}, "saddle": {"direction": ["[1 0 0]", null, "[0 0 1]"], "mean_distance_from_Mg_to_its_12_nearest_Au_Å": [2.902, 2.899, 2.901], "mean_distance_from_an_empty_site_of_Au_to_its_neighbours_less_any_that_has_left_its_site_Å": [2.882, 2.884, 2.883]}, "barrier_eV": [0.607, 0.633, 0.576]}}, "run_times": ["PBEsol relaxation and search for lower states of the perfect supercell, in the DFT code (108 atoms): 73 s on 32 vCPUs (AMD EPYC).", "PBEsol relaxation and search for lower states, in the DFT code (107 atoms): 158 s on 32 vCPUs (AMD EPYC).", "PBEsol relaxations and searches for lower states under strain of the perfect supercell, in the DFT code, 6 runs (108 atoms): 198 to 465 s each on 32 vCPUs (AMD EPYC).", "PBEsol relaxations and searches for lower states under strain, in the DFT code, 3 runs (107 atoms): 492 to 3,102 s each on 32 vCPUs (AMD EPYC 9755, Intel Xeon).", "PBEsol saddle search, in the DFT code (107 atoms): 668 s on 32 vCPUs (Intel Xeon).", "PBEsol saddle search and search for lower states, in the DFT code (107 atoms): 444 s on 32 vCPUs (AMD EPYC).", "PBEsol saddle searches and searches for lower states under strain, in the DFT code, 3 runs (107 atoms): 895 to 2,277 s each on 32 vCPUs (AMD EPYC, AMD EPYC 9755, Intel Xeon).", "PBEsol saddle searches and searches for lower states under strain, in the DFT code, in which at least one calculation stopped for want of memory (107 atoms): 898 s on 32 vCPUs (Intel Xeon).", "r²SCAN relaxation and search for lower states of the perfect supercell, in the DFT code (108 atoms): 88 s on 32 vCPUs (AMD EPYC).", "r²SCAN relaxation and search for lower states, in the DFT code (107 atoms): 692 s on 32 vCPUs (Intel Xeon).", "r²SCAN saddle search and search for lower states, in the DFT code (107 atoms): 1,528 s on 32 vCPUs (Intel Xeon).", "RPBE relaxation and search for lower states of the perfect supercell, in the DFT code (108 atoms): 39 s on 32 vCPUs (AMD EPYC).", "RPBE relaxation and search for lower states, in the DFT code (107 atoms): 193 s on 32 vCPUs (Intel Xeon).", "RPBE saddle search and search for lower states, in the DFT code (107 atoms): 534 s on 32 vCPUs (AMD EPYC 9755)."]}